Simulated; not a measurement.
{"formula": "Au4GaAl", "space_group": "P4/mmm", "property": "Mössbauer parameters", "of": {"nucleus": "197Au"}, "method": {"name": "r²SCAN", "program": "dft", "known_error": "Those of linear gold(I) were 11 to 38% too small, and those of square-planar gold(III) up to 1.9 mm/s off, most of all where the measured one is near zero."}, "notes": ["Spin–orbit coupling is left out, which can move the gradients at and beside Au. In our tests it moved some heavy elements' by next to nothing, and Bi's in Bi₂Se₃ by over half."], "structure": {"cell": {"a": 3.401, "c": 8.696}, "sites": [["Au", "2g", 0, 0, 0.3437], ["Au", "2h", 0.5, 0.5, 0.1618], ["Ga", "1a", 0, 0, 0], ["Al", "1d", 0.5, 0.5, 0.5]], "relaxed_in": "r²SCAN", "starting_structure": "a calculated one from the Alexandria database"}, "values": {"sites": {"Au1": {"isomer_shift_mm_per_s": null, "quadrupole_splitting_mm_per_s": -1.81, "Vzz_1e21_V_per_m2": -17.1, "asymmetry": 0, "Vzz_axis": "along c (along its bonds to Au and Ga)"}, "Au2": {"isomer_shift_mm_per_s": null, "quadrupole_splitting_mm_per_s": -1.74, "Vzz_1e21_V_per_m2": -16.4, "asymmetry": 0, "Vzz_axis": "along c (along its bonds to Al and Au)"}}}, "ground_state": {"method": "r²SCAN", "program": "dft", "energy_above_hull_meV_per_atom": 59, "magnetic_order": "none"}, "notes_on_the_results": {"notes": ["The parameters are for atoms at rest. Velocities are for the γ ray of 77.3 keV. The splitting has the sign of eQVzz, for the ground level's tabulated quadrupole moment Q of +547 mb (Stone, IAEA, INDC(NDS)-0833, 2021). A site's number counts its element's sites in the structure's order.", "At Au1 the isomer shift comes out as +1.62 mm/s.", "At Au2 the isomer shift comes out as +1.40 mm/s.", "By Löwdin's projections in the DFT code, Au1's d orbitals hold 9.66 electrons, and dxy + dx²−y² − (dxz + dyz)/2 − dz² is 0.00, with z along the axis of Vzz; Au2's d orbitals hold 9.66 electrons, and dxy + dx²−y² − (dxz + dyz)/2 − dz² is +0.01, with z along the axis of Vzz. These counts move charge from anions to cations, so they compare only between sites with like neighbours, and to about 0.03 electron. A positive imbalance makes Vzz more positive, but uneven p orbitals, which aren't counted, often outweigh it.", "The isomer shift is against a source in Pt, from the density at the nucleus by a straight line that is fitted to the measured shifts of 12 sites. It misses those by nearly a fifth of their range, so the shift isn't given as a value."]}, "run_times": {"this_property": ["r²SCAN single point with electric field gradients (6 atoms, 3,888 k-points): 69 s on 4 vCPUs (Intel Xeon).", "r²SCAN single point with electric field gradients on a coarser k-mesh as a check (6 atoms, 1,690 k-points): 14 s on 4 vCPUs (Intel Xeon).", "r²SCAN single point (6 atoms, 800 k-points): 13 s on 4 vCPUs (AMD EPYC).", "Together these used 6.4 vCPU-minutes."]}}